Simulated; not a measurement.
{"formula": "HfTiAs2", "space_group": "P6_3mc", "property": "surface energy and work function", "of": {"face": "(1 0 -1 1)", "terminations": ["Ti, with As at 1.38 Å beneath it as cut", "As, with Ti at 0.64 Å and As at 1.34 Å beneath it as cut"]}, "method": {"name": "r²SCAN on a slab", "program": "dft", "known_error": "In our r²SCAN tests, work functions were 0.2 eV too low on average and up to 0.7 (37 faces of 16 crystals), and five elements' mean surface energies within 21% of measurement; compounds' are untested."}, "notes": ["The surface stress is rough: in our test on one face of a metal, it went from 0.8 to 1.9 N/m with the mesh and the thickness.", "The cut isn't flat, but goes round some atoms.", "The cut breaks 10.5 Hf–Ti (3.28 to 3.61 Å), 10.5 Ti–As (2.54 to 2.67 Å), 8.4 Hf–As (2.65 to 2.74 Å) and 8.4 Hf–Hf (3.73 Å) bonds per nm², for the two new faces together.", "The slab's two sides differ, so its energy and stress are their means, and any pair of numbers is in the order of the terminations.", "The slab is bare and stoichiometric. A learned potential (PET-OMat) chose its cut and starting positions, from which r²SCAN relaxed it, with its middle held. A reconstruction may have been missed, and no other thickness was tried.", "The values leave out spin–orbit coupling."], "values": {"mean_surface_energy_J_per_m2": 1.3, "work_function_eV": [3.33, 4.25], "mean_tensile_surface_stress_averaged_over_directions_N_per_m": 0.8, "outer_atoms_move_out_from_slab_middle_A": [{"Ti": -0.75}, {"As": -0.1}]}, "structure": {"cell": {"a": 3.726, "c": 12.346}, "sites": [["Hf", "2b", "1/3", "2/3", 0], ["Ti", "2b", "1/3", "2/3", 0.2654], ["As", "2a", 0, 0, 0.3748], ["As", "2b", "1/3", "2/3", 0.637]], "relaxed_in": "r²SCAN", "starting_structure": "a calculated one from the Open Quantum Materials Database", "slab": {"atoms": 32, "thickness_A": 12.5, "surface_cell": {"a": 3.73, "b": 12.9, "gamma": 81.7}}}, "ground_state": {"method": "r²SCAN", "program": "dft", "energy_above_hull_meV_per_atom": 0, "magnetic_order": "none"}, "notes_on_the_results": {"notes": ["Another cut of this face gives 1.39 J/m², as the mean of its two sides."]}, "run_times": {"this_property": ["The learned potential PET-OMat, first guess at the structure, which DFT may not use (8 atoms): 9 s on 4 vCPUs (AMD EPYC).", "The learned potential PET-OMat, screening and relaxations of candidate slabs, 3 runs (at most 112 atoms): from 18 s (1 face) to 2.0 min (13 faces) on 16 vCPUs, summing to 3.1 min.", "r²SCAN relaxation in a fixed cell, 5 runs (cell with vacuum): from 41 s (16 atoms, 60 k-points, 5 steps) to 4.9 min (32 atoms, 30 k-points, 5 steps) on 16 vCPUs, summing to 11 min.", "r²SCAN relaxation in a fixed cell (8 atoms, 100 k-points, cell with vacuum, 5 steps): 32 s on 4 vCPUs (Intel Xeon).", "r²SCAN single point, 6 runs: from 19 s (16 atoms, 135 k-points, cell with vacuum) to 4.9 min (32 atoms, 75 k-points, cell with vacuum) on 16 vCPUs, summing to 12 min.", "r²SCAN single point, 4 runs (8 atoms): from 49 s (225 k-points, cell with vacuum) to 5.0 min (1,575 k-points) on 4 vCPUs (Intel Xeon), summing to 10 min.", "Together these used 7.8 vCPU-hours.", "These runs were for 6 cuts of its faces together."]}}